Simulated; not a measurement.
{"subject": "Diffusion of one Co adatom on Cu(100) with Ge in a quarter of its top layer", "series": ["Adatoms on Cu(100) with Ge in a quarter of its top layer, in which the adatom changes", "Co adatoms on Cu(100), with a solute in a quarter of its top layer, in which the solute changes"], "substrate": "The cell has Cu₇₆Ge₄ and one adatom, in 10.07 × 10.07 Å at 90°, and is 22.6 Å high. It was cut from the fcc crystal (a = 3.561 Å in r²SCAN+rVV10), with close-packed rows along x, and its lowest 32 atoms are held. The added element's arrangement is a chosen model, p(2×2), and wasn't compared with others, such as mixed, clustered or misfitted ones. The clean slab was relaxed in each semilocal method, also from one random shake, which found nothing lower by over 0.02 eV. No other reconstruction was tried, whatever the real face does.", "method": {"r²SCAN+rVV10": "Plane-wave PAW in the DFT code, with a cutoff of 510 eV (the middle of a smooth one), 3 × 3 k-points centred on Γ, Gaussian smearing of 0.15 eV extrapolated to zero, and a dipole correction. Spin is collinear, with a free moment. Each site and saddle is converged to 0.03 eV/Å on DFT's own forces, and each saddle's DFT curvature along its path is negative or nearly zero, unless a doubt says otherwise. Forces had an SCF tolerance of 1e-6 eV an atom, which is looser than the default. Each energy had the default, and the program's search for lower electronic states.", "PBEsol": "Converged in the same way at its own lattice constant (+0.1%), with a cutoff of 420 eV. Its points began at r²SCAN+rVV10's, and it had no search of its own for other sites or paths.", "RPBE": "Converged in the same way at its own lattice constant (+3.2%), with a cutoff of 420 eV. Its points began at r²SCAN+rVV10's, and it had no search of its own for other sites or paths.", "search": "The learned potential PET-OMat-S v1.0.0, corrected to this case's 25 r²SCAN+rVV10 points, proposed the structures. From 9 unlike places it found 1 site and traced 2 paths between sites, and 4 exchanges with one surface atom, of which DFT followed the lowest if it came within about 0.6 eV of the hops. Every energy here is DFT's, but which sites a saddle joins, and the stability of each point in other directions, rest on that corrected potential.", "left_out": "The energies have no zero-point or thermal part, and no spin–orbit coupling. The cell is neutral, and the surface has no defects but those named."}, "known_errors": ["No measurement on a strained, capped, alloyed or partly covered metal was compared. Against 87 measured barriers on flat faces, mostly of metals, r²SCAN+rVV10's median error is 26% (0.08 eV), more often too high than too low, which misses our mark of 20%. Between cases that share an adatom or a substrate and differ by over 0.1 eV, it has the right order in 169 of 186 pairs, with a mean error of 47% of the mean difference. The measurements have errors too, and those of different laboratories sometimes differ severalfold. On the 67 that all three have, the median errors are 25% in r²SCAN+rVV10, 26% in PBEsol and 19% in RPBE.", "Against 26 measured adsorption energies of metal atoms, nearly all on metals, r²SCAN+rVV10's median error is 26% (0.53 eV; always guessing the measured median gives 15%), and it binds too strongly in 21. That misses our mark of 10%.", "A harder search from other starts, begun on another potential, was made for 24 random cases of this sort. It changed none of 31 barriers by over 0.03 eV, and 2 more had a value in only one of the searches. Rearranged structures are only met by chance, and it met one over 0.1 eV below the usual search's lowest in 1 of those cases. In one its lowest site was 1.6 eV (20%) higher.", "In 15 random cases on flat metals, two more layers with a finer k-mesh and more vacuum changed barriers by a mean of 0.01 eV (2% of their mean size) and at most 0.03 eV, and adsorption energies by a mean of 0.04 eV (1% or less of their mean size) and at most 0.14 eV. In 1 case the larger cell gave no barrier. In one more the two cells' lowest sites were unlike structures, 2.8 eV apart.", "In 11 random cases on flat metals, a wider cell changed barriers by a mean of 0.01 eV (3% of their mean size) and at most 0.07 eV, and adsorption energies by a mean of 0.04 eV (1% of their mean size) and at most 0.11 eV. In one more the two cells' lowest sites were unlike structures, 1.1 eV apart."], "meanings": "An adsorption energy is from the clean slab and the free atom, and is negative where the atom binds. A barrier for hopping is the highest saddle on the lowest route that was found from the adatom's lowest site to a copy of it, less that site's energy. A structure counts as rearranged, and not as a site, if an atom of the slab has left its place, or if the adatom lies over 2 Å below where it would touch the slab from above (by covalent radii). In an exchange the adatom takes a surface atom's place, and that atom becomes the adatom. Its barrier also counts from the lowest site.", "doubts": ["Some of these results are doubtful; see the notes after them."], "energies_eV": {"barrier for hopping, in the easiest direction": {"r²SCAN+rVV10": 0.696, "PBEsol": 0.946, "RPBE": 0.705}, "barrier for exchange with a surface atom": {"r²SCAN+rVV10": 0.363, "PBEsol": 0.206, "RPBE": 0.182}, "adsorption energy": {"r²SCAN+rVV10": -3.243, "PBEsol": -3.672, "RPBE": -2.563}, "adsorption energy in the rearranged structure": {"r²SCAN+rVV10": -3.825}}, "agreement_between_methods": ["The barrier for hopping spans 0.250 eV among these 3 methods, or 32% of their mean size.", "The adsorption energy spans 1.109 eV among these 3 methods, or 35% of their mean size.", "Of the easiest hop and exchange, exchange is lower in r²SCAN+rVV10, PBEsol and RPBE.", "They agree on the sign of each energy that more than one of them gives."], "rates_per_second": {"about": "At 25, 100, 250 and 400 °C, for crossing one copy of that saddle from the site that its barrier counts from, by transition-state theory with no tunnelling or recrossing. Every method takes r²SCAN+rVV10's prefactors, which treat the adatom alone, on a held slab, as a quantum harmonic oscillator. The prefactors haven't been checked against measurements, and an error of 0.1 eV in a barrier changes a rate 49-fold at 25 °C and 5.6-fold at 400 °C.", "hopping, in the easiest direction": {"prefactor": "4.7e12, 4.7e12, 4.7e12, 4.7e12 (from vibrations of 4.1, 4.5 and 5.4 THz at the site, and 3.7 and 5.8 THz across the saddle)", "r²SCAN+rVV10": "8.1e0, 1.9e3, 9.2e5, 2.9e7", "PBEsol": "4.8e-4, 7.9e-1, 3.6e3, 3.9e5", "RPBE": "5.7e0, 1.4e3, 7.5e5, 2.5e7", "fastest_over_slowest": "1.7e4, 2.4e3, 2.6e2, 74"}, "exchange with a surface atom": {"prefactor": "4.7e12, 4.7e12, 4.7e12, 4.7e12 (assumed to be that for hopping in the easiest direction, so these rates may be tenfold off or more)", "r²SCAN+rVV10": "3.5e6, 5.9e7, 1.5e9, 8.9e9", "PBEsol": "1.6e9, 7.8e9, 4.8e10, 1.3e11", "RPBE": "4.0e9, 1.6e10, 8.2e10, 2.0e11", "fastest_over_slowest": "1.1e3, 2.8e2, 55, 23"}}, "routes_in_r²SCAN+rVV10": {"barrier for hopping, in the easiest direction": "Routes of this height span the whole plane. On the corrected potential one of them has 2 moves, of 2.5 and 2.5 Å, and advances by (5.0, 0.0) Å.", "barrier for exchange with a surface atom": "On the corrected potential the Ge atom that is pushed out ends 3.4 Å from where the adatom was."}, "sites_and_saddles_in_r²SCAN+rVV10": {"lowest site": {"place": "a fourfold hollow", "nearest_neighbours_A": "1 Ge at 2.35, 2 Cu at 2.40, 1 Cu at 2.42", "height_over_the_clean_slab's_outermost_atom_A": 1.43, "most_displaced_atom_of_the_slab": "Ge, by 0.13 Å", "adatom's_Bader_charge_e": 0.16, "adatom's_Hirshfeld_moment_muB": 2.06, "cell's_moment_muB": 2.08, "change_in_the_work_function_eV": -0.3, "atoms_around_the_adatom_A": "Co 0.00 0.00 0.00; Ge -1.34 1.34 -1.39; Cu 1.34 1.27 -1.54; Cu -1.28 -1.34 -1.54; Cu 1.29 -1.29 -1.60; Cu 0.00 0.00 -3.33; Cu 0.00 2.49 -3.33; Cu -2.49 0.00 -3.33"}, "saddle of the hop": {"energy_over_the_lowest_site_eV": 0.696, "place": "a bridge", "nearest_neighbours_A": "1 Cu at 2.31, 1 Cu at 2.32", "height_over_the_clean_slab's_outermost_atom_A": 1.66, "most_displaced_atom_of_the_slab": "Cu, by 0.11 Å", "adatom's_Bader_charge_e": 0.22, "adatom's_Hirshfeld_moment_muB": 2.17, "cell's_moment_muB": 2.26, "change_in_the_work_function_eV": -0.41, "adatom's_rough_share_of_the_motion_along_the_path": 0.93, "atoms_around_the_adatom_A": "Co 0.00 0.00 0.00; Cu 0.00 -1.25 -1.95; Cu 0.00 1.39 -1.86; Ge 2.50 1.32 -1.60; Cu -2.47 -1.19 -1.73; Cu 2.48 -1.19 -1.73; Ge -2.50 1.32 -1.60; Cu 1.28 0.07 -3.61; Cu -1.28 0.07 -3.61; Cu 0.00 -3.72 -1.79"}, "saddle of the exchange": {"energy_over_the_lowest_site_eV": 0.363, "nearest_neighbours_A": "1 Ge at 2.30, 2 Cu at 2.32, 1 Cu at 2.54", "height_over_the_clean_slab's_outermost_atom_A": 0.97, "most_displaced_atom_of_the_slab": "Ge, by 1.31 Å, with its neighbours 1 Co at 2.30, 2 Cu at 2.30, 1 Cu at 2.53, 1 Cu at 2.69 Å", "adatom's_Bader_charge_e": 0.16, "adatom's_Hirshfeld_moment_muB": 2.01, "cell's_moment_muB": 1.99, "change_in_the_work_function_eV": -0.04, "adatom's_rough_share_of_the_motion_along_the_path": 0.7, "atoms_around_the_adatom_A": "Co 0.00 0.00 0.00; Ge 1.62 1.62 -0.23; Cu -1.78 0.93 -1.16; Cu 0.93 -1.78 -1.16; Cu -1.61 -1.61 -1.12; Cu -0.33 -0.34 -2.79; Cu -0.40 2.14 -2.84; Cu 2.14 -0.40 -2.84; Cu 0.72 3.56 -1.09; Cu 3.56 0.72 -1.09; Cu 3.40 -1.74 -1.16; Cu -1.74 3.40 -1.16; Cu 2.07 2.07 -2.84; Cu -2.90 -0.40 -2.92; Cu -0.40 -2.90 -2.92"}, "end of the exchange": {"nearest_neighbours_A": "1 Ge at 2.31, 2 Cu at 2.48, 1 Cu at 2.49, 2 Cu at 2.53, 1 Cu at 2.56, 2 Cu at 2.61", "height_over_the_clean_slab's_outermost_atom_A": -0.13, "most_displaced_atom_of_the_slab": "Ge, by 2.17 Å, with its neighbours 1 Co at 2.31, 2 Cu at 2.39, 1 Cu at 2.45 Å", "place": "in the place of the atom that it pushed out", "adatom's_Bader_charge_e": 0.1, "adatom's_Hirshfeld_moment_muB": 1.78, "cell's_moment_muB": 1.72, "change_in_the_work_function_eV": 0.15, "atoms_around_the_adatom_A": "Co 0.00 0.00 0.00; Ge 1.21 1.21 1.55; Cu 0.06 -2.47 -0.04; Cu -2.47 0.06 -0.04; Cu -1.21 -1.21 -1.81; Cu 1.31 -1.21 -1.79; Cu -1.21 1.32 -1.79; Cu 1.30 1.30 -1.79; Cu 2.61 -0.01 0.03; Cu -0.01 2.61 0.03; Cu -2.44 -2.44 -0.06; Cu 2.55 -2.47 -0.06; Cu -2.47 2.55 -0.06; Cu 0.05 0.05 -3.59; Cu 2.55 2.55 0.00"}}, "clean_surface": {"work_function_eV": {"r²SCAN+rVV10": 4.62, "PBEsol": 4.6, "RPBE": 4.33}, "top_layer's_d_band_centre_from_the_Fermi_level_eV": {"r²SCAN+rVV10": {"Cu": -2.76}}}, "free_atom": {"moment_muB": {"r²SCAN+rVV10": 3.0, "PBEsol": 3.0, "RPBE": 3.0}}, "notes_on_the_results": {"doubts": ["The search met a structure in which the atom has gone beneath the surface, or displaced or reacted with its atoms, and which is 0.58 eV lower in r²SCAN+rVV10. So any barriers are those of a metastable adatom. In r²SCAN+rVV10 that structure is the exchange's end."]}, "run_times": ["r²SCAN+rVV10 relaxation of a bulk metal in the DFT code (1 atoms): 8 s on 8 vCPUs (AMD EPYC).", "r²SCAN+rVV10 relaxation of a clean slab (80 atoms): 363 s on 16 vCPUs (AMD EPYC).", "search for sites and paths on the learned potential PET-OMat-S v1.0.0 (81 atoms): 160 s on 8 vCPUs (AMD EPYC).", "r²SCAN+rVV10 single points that steer the search in the DFT code, 5 runs (81 atoms): 447 to 911 s each on 16 vCPUs (AMD EPYC 9755, Intel Xeon 6975P-C).", "search for sites and paths on the learned potential PET-OMat-S v1.0.0, corrected to the DFT points so far, 2 runs (81 atoms): 150 to 219 s each on 8 vCPUs (AMD EPYC, Intel Xeon).", "r²SCAN+rVV10 points that settle a minimum, and its search for lower states, in the DFT code, 2 runs (81 atoms): 658 to 1,755 s each on 16 vCPUs (AMD EPYC, Intel Xeon).", "r²SCAN+rVV10 points that settle a saddle, and its search for lower states, in the DFT code, 3 runs (81 atoms): 1,192 to 3,142 s each on 16 vCPUs (AMD EPYC, Intel Xeon).", "r²SCAN+rVV10 single point of a clean slab, with the search for lower states, in the DFT code (80 atoms): 1,942 s on 16 vCPUs (Intel Xeon).", "r²SCAN+rVV10 states of a free atom in the DFT code (1 atoms): 152 s on 8 vCPUs (AMD EPYC).", "r²SCAN+rVV10 single points for the adatom's vibrations in the DFT code, 2 runs (81 atoms): 1,099 to 2,157 s each on 16 vCPUs (AMD EPYC, Intel Xeon).", "PBEsol relaxation of a bulk metal in the DFT code (1 atoms): 7 s on 8 vCPUs (AMD EPYC).", "PBEsol relaxation of a clean slab, 2 runs (80 atoms): 35 to 399 s each on 16 vCPUs (AMD EPYC).", "PBEsol single point of a clean slab, with the search for lower states, in the DFT code (80 atoms): 323 s on 16 vCPUs (AMD EPYC).", "PBEsol states of a free atom in the DFT code (1 atoms): 26 s on 8 vCPUs (AMD EPYC).", "PBEsol points that settle a minimum, and its search for lower states, in the DFT code (81 atoms): 643 s on 16 vCPUs (AMD EPYC).", "PBEsol points that settle a saddle, and its search for lower states, in the DFT code, 3 runs (81 atoms): 535 to 996 s each on 16 vCPUs (AMD EPYC).", "RPBE relaxation of a bulk metal in the DFT code (1 atoms): 6 s on 8 vCPUs (AMD EPYC).", "RPBE relaxation of a clean slab, 2 runs (80 atoms): 27 to 461 s each on 16 vCPUs (AMD EPYC).", "RPBE single point of a clean slab, with the search for lower states, in the DFT code (80 atoms): 361 s on 16 vCPUs (AMD EPYC).", "RPBE states of a free atom in the DFT code (1 atoms): 30 s on 8 vCPUs (AMD EPYC).", "RPBE points that settle a minimum, and its search for lower states, in the DFT code (81 atoms): 1,613 s on 16 vCPUs (Intel Xeon).", "RPBE points that settle a saddle, and its search for lower states, in the DFT code, 3 runs (81 atoms): 641 to 3,364 s each on 16 vCPUs (AMD EPYC, Intel Xeon)."]}